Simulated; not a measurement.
{"formula": "Cu2HgSnTe4", "space_group": "I-42m", "property": "surface energy and work function", "of": {"face": "(1 1 2)", "terminations": ["Cu2HgSn, with 2 Te at 0.77 Å beneath it as cut", "2 Te, with 2 Te at 0.25 Å and Cu2HgSn at 1.02 Å beneath it as cut"]}, "method": {"name": "r²SCAN+rVV10 on a slab", "program": "dft", "known_error": "In our r²SCAN tests, work functions were 0.2 eV too low on average and up to 0.7 (37 faces of 16 crystals), and five elements' mean surface energies within 21% of measurement; compounds' are untested."}, "notes": ["The surface stress is rough: in our test on one face of a metal, it went from 0.8 to 1.9 N/m with the mesh and the thickness.", "The cut breaks 3.0 Cu–Te (2.57 Å), 1.5 Hg–Te (2.83 Å) and 1.5 Sn–Te (2.80 Å) bonds per nm², for the two new faces together.", "The slab's two sides differ, so its energy and stress are their means, and any pair of numbers is in the order of the terminations.", "The slab is bare and stoichiometric. A learned potential (PET-OMat) chose its cut and starting positions, from which r²SCAN+rVV10 relaxed it, with its middle held. A reconstruction may have been missed, and no other thickness was tried.", "The values leave out spin–orbit coupling.", "The remaining notes are on the crystal's structure and ground state.", "r²SCAN+rVV10 puts Cu's and Ag's filled d levels too high, so such a compound's gap is typically 0.6 to 1.1 eV too narrow, and can close."], "structure": {"cell": {"a": 6.222, "c": 12.291}, "sites": [["Cu", "4d", 0, 0.5, 0.25], ["Hg", "2a", 0, 0, 0], ["Sn", "2b", 0, 0, 0.5], ["Te", "8i", 0.2476, 0.2476, 0.3574]], "relaxed_in": "r²SCAN+rVV10", "starting_structure": "a calculated one from the Materials Project", "slab": {"atoms": 24, "thickness_A": 10.7, "surface_cell": {"a": 7.56, "b": 8.8, "gamma": 90.0}}}, "values": {"mean_surface_energy_J_per_m2": 0.44, "work_function_eV": [4.38, 5.63], "mean_tensile_surface_stress_averaged_over_directions_N_per_m": 0.5, "outer_atoms_move_out_from_slab_middle_A": [{"Cu": -0.62, "Hg": -0.62, "Sn": 0.66}, {"Te": -0.01}]}, "ground_state": {"method": "r²SCAN+rVV10", "program": "dft", "energy_above_hull_meV_per_atom": 2, "magnetic_order": "none"}, "run_times": {"this_property": ["The learned potential PET-OMat, first guess at the structure, which DFT may not use (8 atoms): 7 s on 4 vCPUs (Intel Xeon).", "The learned potential PET-OMat, screening and relaxations of candidate slabs, 3 runs (at most 112 atoms): from 72 s (1 face) to 4.8 min (13 faces) on 16 vCPUs (AMD EPYC), summing to 7.3 min.", "r²SCAN+rVV10 relaxation in a fixed cell, 3 runs (cell with vacuum): from 3.1 min (24 atoms, 36 k-points, 4 steps) to 27 min (48 atoms, 18 k-points, 5 steps) on 16 vCPUs, summing to 36 min.", "r²SCAN+rVV10 single point, 6 runs: from 28 s (8 atoms, 891 k-points) to 6.3 min (48 atoms, 36 k-points, cell with vacuum) on 16 vCPUs (AMD EPYC), summing to 12 min.", "r²SCAN+rVV10 single point with band energies, 2 runs (cell with vacuum): 1.8 min (24 atoms, 81 k-points, bands at 16 k-points) and 20 min (48 atoms, 36 k-points, bands at 14 k-points) on 16 vCPUs (AMD EPYC).", "Together these used 21 vCPU-hours.", "These runs were for 3 cuts of its faces together."]}}